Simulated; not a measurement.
{"formula": "Li4Cr2Si3O10", "space_group": "C2/c", "property": "magnetic ground state among collinear orders", "method": {"name": "r²SCAN+U (U = 1 eV on Cr)", "program": "dft", "known_error": "On oxides and halides with a U in our tests, it told rightly whether a magnet has a net moment or is an antiferromagnet in 158 of 184, missed measured ordered moments by 0.3 μB on average, and gave an order to 10 of 11 that really have none. Its competing phases and elements may have used any of our builds. Put on one zero, their energies agreed within 0.13 meV per atom in nine of ten, but about one magnetic run in fifty ended in another state."}, "notes": ["The moments are spins alone, and a site's is that within a sphere whose radius is about 0.4 of its atom's shortest bond.", "In our tests on oxides, the gap in r²SCAN with a U missed measured ones by 0.5 eV on average, and was about as often too wide as too narrow."], "caution": "Some of these results are doubtful; see the notes after them.", "values": {"magnetic_order": "antiferromagnetic", "kind_of_order_is_decided_in_this_method": true, "net_moment_μB_per_formula_unit": 0.0, "site_moments_μB": {"Cr": [3.11, -3.11]}, "list_of_orders": [{"order": "the ground state's order (spins opposed in all of the Cr–Cr pairs at 3.18 Å, none at 4.60 Å and all at 5.97 Å)", "energy_meV_per_magnetic_atom": -14.1}, {"order": "spins opposed in all of the Cr–Cr pairs at 3.18 Å, none at 4.60 Å and none at 5.97 Å", "energy_meV_per_magnetic_atom": -14.1}, {"order": "spins opposed in none of the Cr–Cr pairs at 3.18 Å, all at 4.60 Å and all at 5.97 Å", "energy_meV_per_magnetic_atom": -8.1}, {"order": "spins opposed in none of the Cr–Cr pairs at 3.18 Å, all at 4.60 Å and none at 5.97 Å", "energy_meV_per_magnetic_atom": -8.1}, {"order": "parallel spins", "energy_meV_per_magnetic_atom": 0}]}, "structure": {"cell": {"a": 9.158, "b": 5.549, "c": 16.465, "beta": 98.73}, "sites": [["Li", "8f", 0.1984, 0.1291, 0.2258], ["Li", "8f", 0.247, 0.4176, 0.4475], ["Cr", "8f", 0.0849, 0.3893, 0.0819], ["Si", "4e", 0, 0.6131, 0.25], ["Si", "8f", 0.0621, 0.0924, 0.9012], ["O", "8f", 0.0623, 0.3336, 0.9583], ["O", "8f", 0.1024, 0.2029, 0.8129], ["O", "8f", 0.1019, 0.0299, 0.1156], ["O", "8f", 0.1152, 0.4609, 0.2062], ["O", "8f", 0.1927, 0.0892, 0.435]], "relaxed_in": "r²SCAN+U (U = 1 eV on Cr)", "starting_structure": "a calculated one from the Materials Project"}, "ground_state": {"method": "r²SCAN+U", "program": "dft", "energy_above_hull_meV_per_atom": 67}, "notes_on_the_results": {"notes": ["By their coarse meshes of k-points, the list's energies can be several meV off.", "The lowest calculated mixture of competing phases rests on the fitted energy of Cr, with which that metal's compounds are usually off by 0.1 eV for each of its atoms, and seldom by over 0.3. Alloys and other metal-rich compounds of Cr are left out in r²SCAN+U, and one of them might lower the mixture.", "Spins are opposed in all of the Cr–Cr pairs at 3.15 Å. The spins form alternating (102) layers, 2.8 Å apart.", "This is the lowest state found from ten collinear starts. The list's distances and energies, per Cr, are from rougher runs with fewer k-points, on the structure relaxed from parallel spins. With the two compared states relaxed and with the full k-points, this state lies 14.8 meV per Cr below parallel spins. The list leaves out further states, from −6.2 up.", "The electrons with a U may settle in several states, and this is the lowest that a search found in this cell."]}}